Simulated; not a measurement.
{"material": "amorphous Sb₂₉Ge₁₀Se₆₁", "family": "infrared chalcogenide glasses", "design": {"base": "Se", "second": "Sb", "second_percent": 29, "third": "Ge", "third_percent": 10, "fourth": null, "fourth_percent": 0}, "nominal_atomic_percent": {"Ge": 10.0, "Sb": 29.0, "Se": 61.0}, "method": "One cell of this glass, which learned potentials quenched from the melt and DFT then relaxed. One cell's values scatter about the glass's. The melts were cooled under a load, which was chosen to bring six trial glasses near their measured densities. So fast a quench leaves more disorder than a real glass has, and the composition may really crystallise or unmix. VASP then calculated the cells in r²SCAN+rVV10 at one k-point, without spin. A cell counts as relaxed if no force is over 0.15 eV/Å. A learned potential proposes how the ions follow a strain or a field, and directions in which it slides are pinned. That can leave one cell's modulus a fifth too high. The moduli are Voigt's averages, an upper bound. Neighbours are counted within 0.4 Å of the sum of their covalent radii but not across four-membered rings, and their means are over the atoms. The mean bond length averages each kind of bond's median. The formation energy is from the elements' crystals and molecules, whose runs had their own cutoff and k-meshes, with no correction. The electrons' responses are plain r²SCAN's. The spectrum is of independent electrons on a finer mesh, with the empty bands raised by HSE06's shift. Tauc's line is fitted where α is 100,000 to 400,000 per cm. The index is at 1550 nm, from that spectrum alone. The index leaves out the defects' absorption, below the Tauc gap or under 0.25 eV in r²SCAN. A nearly gapless cell's index can be a fifth from the others'.", "check_against_measurements": {"summary": "Against measurements on chalcogenide films and glasses, this method's mean error, and its root-mean-square error in a change, were: density 3% low and 4% (32 cases, and 1 with no value); Young's modulus 14% low and 20% (32 cases); index 7% high and 11% (18 cases); dielectric constant κ 4% high and 24% (8 cases, and 2 with no value); Tauc gap 22% low and 29% (27 cases). Over amorphous materials of all sorts, they were 1% high and 2% for 50 bond lengths, and 1% high and 13% for 53 coordination numbers. Between like materials the Tauc gap did no better than predicting no change. There were too few cases to judge dielectric constant κ. No formation energy or thermal conductivity was compared.", "properties": {"density": {"bar": "met", "least_change_taken_as_resolved": "10%"}, "Young's modulus": {"bar": "missed, with an error in a change of 20%, against a bar of 13% and 44% for predicting no change", "least_change_taken_as_resolved": "22%"}, "refractive index": {"bar": "missed, with an error in a change of 11%, against a bar of 3.5% and 22% for predicting no change", "least_change_taken_as_resolved": "13%"}, "mean bond length": {"bar": "missed, with an error in a change of 2.7% among films, against a bar of 2% and 22% for predicting no change", "least_change_taken_as_resolved": "4%"}, "mean coordination number": {"bar": "missed, with an error in a change of 13% (15% among films), against a bar of 10% and 69% for predicting no change", "least_change_taken_as_resolved": "17%"}}, "failed": {"Tauc gap, between like materials": "an error in a change of 29%, against a bar of 9% and 24% for predicting no change"}}, "atoms_in_the_cell": {"Ge": 10, "Sb": 30, "Se": 62}, "density_g_per_cm3": 5.005, "youngs_modulus_gpa": 18.354, "mean_coordination": 2.667, "mean_bond_length_angstrom": 2.582, "formation_energy_ev_per_atom": -0.197, "static_dielectric_constant": 26.381, "refractive_index": 3.124, "tauc_gap_ev": 1.469, "bulk_modulus_gpa": 15.893, "shear_modulus_gpa": 7.018, "electronic_dielectric_constant": 9.841, "hse06_gap_between_levels_at_gamma_ev": 1.464, "failures": [], "structure_from_the_learned_potential": {"cubic_cell_side_angstrom": 14.535, "positions_angstrom": {"Ge": [[10.978, 4.51, 9.433], [1.28, 5.304, 6.32], [1.303, 8.505, 13.035], [2.598, 2.164, 11.632], [7.687, 1.007, 5.056], [0.933, 11.227, 0.498], [6.641, 7.664, 8.75], [11.16, 12.993, 11.369], [7.639, 6.278, 1.619], [3.285, 12.284, 6.35]], "Sb": [[10.463, 6.632, 11.989], [4.015, 3.535, 0.782], [9.831, 12.235, 5.115], [14.329, 12.409, 6.711], [7.849, 13.261, 12.233], [0.049, 6.375, 9.399], [11.908, 1.181, 9.088], [10.265, 9.009, 2.281], [11.356, 2.822, 13.108], [4.211, 8.294, 11.408], [9.158, 8.325, 6.282], [7.262, 2.866, 13.361], [0.375, 3.413, 3.044], [3.938, 13.994, 9.819], [0.405, 1.031, 14.322], [2.761, 13.07, 2.982], [12.678, 6.753, 5.326], [12.007, 1.234, 5.329], [6.05, 11.086, 13.774], [5.323, 8.367, 5.574], [4.248, 9.418, 1.651], [13.992, 10.719, 11.108], [7.985, 0.121, 1.763], [1.56, 9.04, 6.613], [6.768, 11.421, 8.23], [11.108, 5.053, 2.116], [3.962, 5.397, 3.906], [8.168, 2.451, 8.125], [4.662, 3.292, 9.262], [11.673, 12.546, 1.08]], "Se": [[3.581, 10.887, 4.374], [2.119, 1.676, 1.776], [5.337, 13.274, 6.973], [9.197, 4.523, 11.026], [8.902, 5.464, 3.456], [7.355, 9.984, 5.31], [0.292, 12.533, 2.372], [14.482, 10.39, 5.125], [6.545, 6.362, 6.753], [9.445, 12.046, 2.488], [8.716, 8.802, 8.849], [10.235, 3.907, 7.265], [11.781, 10.062, 0.47], [2.576, 5.615, 1.77], [2.603, 6.082, 8.083], [0.958, 8.865, 0.842], [11.039, 10.065, 5.92], [2.084, 3.391, 5.161], [6.167, 6.459, 10.667], [12.365, 7.356, 2.547], [6.464, 10.767, 1.783], [1.758, 13.968, 5.634], [9.259, 13.696, 10.108], [6.569, 2.85, 6.102], [10.436, 13.833, 13.54], [11.344, 10.702, 10.994], [2.28, 2.151, 9.24], [8.411, 10.785, 12.781], [5.816, 7.319, 2.905], [12.248, 13.161, 4.773], [6.434, 13.975, 3.775], [13.737, 1.142, 7.292], [6.371, 5.185, 14.361], [5.437, 8.52, 13.79], [9.39, 2.886, 0.32], [12.749, 2.132, 0.731], [12.28, 4.314, 4.39], [9.046, 7.71, 0.342], [13.695, 8.315, 12.053], [4.324, 3.812, 11.786], [5.965, 1.094, 9.866], [14.024, 12.16, 13.384], [11.675, 6.777, 9.548], [4.974, 9.431, 8.249], [12.208, 5.324, 13.337], [5.673, 12.084, 10.618], [0.832, 3.13, 12.867], [5.91, 1.254, 0.34], [0.715, 6.969, 4.646], [2.084, 11.322, 8.176], [2.531, 6.569, 12.438], [3.095, 14.502, 12.315], [13.975, 1.079, 3.675], [14.077, 8.606, 8.178], [13.69, 4.908, 7.313], [5.271, 3.365, 3.038], [12.86, 3.299, 10.25], [13.162, 14.135, 10.738], [3.239, 11.878, 0.516], [8.83, 0.163, 6.995], [9.244, 1.718, 3.424], [2.339, 10.363, 12.069]]}}, "structure_relaxed_by_dft": {"cubic_cell_side_angstrom": 14.546, "positions_angstrom": {"Ge": [[10.915, 4.77, 9.659], [1.388, 5.716, 6.455], [1.146, 8.473, 13.263], [2.253, 2.46, 11.544], [7.723, 0.948, 5.175], [1.093, 11.488, 0.448], [6.7, 7.312, 8.352], [11.279, 13.162, 11.447], [6.912, 5.543, 1.819], [3.674, 11.923, 6.524]], "Sb": [[10.528, 6.68, 12.604], [3.97, 3.454, 0.672], [10.043, 12.045, 5.22], [0.414, 12.884, 6.847], [7.697, 13.019, 12.277], [14.343, 6.53, 9.628], [11.903, 1.437, 9.193], [9.296, 9.05, 1.835], [11.65, 2.801, 13.386], [3.772, 7.269, 11.416], [9.483, 7.956, 5.844], [7.469, 2.226, 13.362], [0.025, 3.649, 3.164], [3.996, 14.468, 9.83], [0.547, 0.991, 0.052], [3.063, 13.208, 2.67], [12.361, 7.009, 5.299], [11.936, 1.211, 5.302], [5.819, 10.177, 12.914], [5.179, 8.816, 5.496], [4.445, 9.522, 1.465], [14.079, 10.596, 10.826], [7.831, 14.291, 1.936], [1.832, 9.355, 7.042], [7.032, 11.18, 8.248], [10.648, 5.378, 2.04], [3.826, 5.495, 3.934], [8.198, 2.452, 8.277], [4.284, 3.824, 8.961], [11.97, 11.868, 0.778]], "Se": [[3.728, 10.802, 3.587], [2.152, 1.747, 1.988], [5.547, 13.203, 7.373], [9.337, 4.62, 11.458], [8.626, 5.184, 3.606], [7.221, 10.41, 5.66], [0.491, 12.733, 2.369], [0.309, 10.698, 5.447], [6.316, 6.535, 6.172], [9.739, 11.701, 2.66], [8.913, 8.16, 8.425], [10.179, 4.159, 7.505], [10.86, 9.719, 14.405], [2.771, 5.694, 1.607], [2.741, 6.291, 8.28], [0.895, 9.176, 0.983], [11.221, 9.91, 6.106], [2.017, 3.763, 5.192], [6.429, 5.501, 9.788], [11.627, 7.776, 2.792], [6.745, 10.69, 0.821], [2.512, 13.94, 5.584], [9.291, 14.034, 10.452], [6.642, 2.801, 6.202], [10.687, 13.578, 13.755], [11.471, 10.982, 10.554], [1.794, 2.284, 9.264], [8.186, 10.502, 11.859], [5.783, 7.869, 3.089], [12.362, 13.182, 4.864], [6.42, 13.816, 4.096], [13.586, 1.499, 7.285], [6.432, 4.47, 13.954], [5.817, 7.584, 13.035], [9.529, 2.74, 0.398], [12.866, 2.039, 1.093], [12.226, 4.479, 4.389], [8.935, 6.734, 0.259], [13.561, 8.455, 12.205], [3.947, 4.199, 11.515], [5.872, 1.7, 9.956], [14.024, 12.103, 13.358], [11.705, 6.988, 9.666], [5.279, 9.254, 8.847], [12.446, 5.315, 13.697], [5.591, 12.529, 10.777], [0.629, 3.152, 13.129], [5.91, 0.924, 0.524], [1.431, 7.496, 4.909], [2.104, 11.83, 8.618], [1.967, 6.291, 13.023], [3.153, 0.448, 12.354], [14.199, 1.242, 4.006], [14.104, 8.889, 8.463], [13.799, 5.252, 7.363], [5.35, 3.512, 2.916], [12.838, 3.54, 10.371], [13.216, 14.414, 10.83], [3.289, 12.205, 0.05], [9.008, 0.209, 7.059], [9.027, 1.613, 3.318], [2.551, 9.744, 11.862]]}}, "run_times": ["melt and quench on a learned NEP in LAMMPS, and an anneal on PET-MAD-S 1.6, 6 runs (98 to 102 atoms): 1,180 to 1,716 s each on 4 vCPUs (AMD EPYC).", "r²SCAN+rVV10 relaxation in VASP, 6 runs (98 to 102 atoms): 371 to 2,565 s each on 16 vCPUs (AMD EPYC, Intel Xeon).", "r²SCAN response to a field in VASP, 4 runs (98 to 102 atoms): 901 to 5,350 s each on 16 vCPUs (AMD EPYC, Intel Xeon).", "r²SCAN+rVV10 force constants in VASP, 4 runs (98 to 102 atoms): 383 to 601 s each on 16 vCPUs (AMD EPYC, Intel Xeon).", "r²SCAN+rVV10 elastic constants in VASP, 6 runs (98 to 102 atoms): 641 to 1,210 s each on 16 vCPUs (AMD EPYC).", "HSE06 levels in VASP, 4 runs (98 to 102 atoms): 155 to 247 s each on 16 vCPUs (AMD EPYC, Intel Xeon).", "r²SCAN optical spectrum in VASP, 4 runs (98 to 102 atoms): 377 to 747 s each on 16 vCPUs (AMD EPYC, Intel Xeon)."]}